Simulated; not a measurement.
{"subject": "MgZnO₂ with H on 6.25% of the O sites (2.6×10²¹ cm⁻³)", "series": ["Dopants on 6.25% of the O sites of MgZnO₂ (2.6×10²¹ cm⁻³)", "H on O in MgZnO₂"], "host": {"name": "MgZnO₂", "space_group": "Pmc2_1", "conventional_vectors_ang": {"a": [-3.265, 0.0, 0.0], "b": [0.0, 5.614, 0.0], "c": [0.0, 0.0, -5.153]}, "about": "Its lattice was relaxed beforehand in our DFT code, with r²SCAN. It's an ordered model of an alloy whose real crystals are usually disordered.", "conduction_edge_at": "Γ", "valence_edge_at": "Γ"}, "cell": {"about": "One neutral dopant in a periodic cell with the undoped lattice, so the dopants form an ordered array, all of them substitutional, with no pairs, clusters or compensating defects. It doesn't show whether so much can be dissolved, or how much of it would be active in a real sample. In particular, one neutral dopant can't form a negative DX centre by taking another's electron.", "formula": "Mg8Zn8O15H", "nearest_dopants_apart_ang": 7.6, "vectors_ang": [[0.0, -5.614, 5.153], [0.0, 5.614, 5.153], [-6.529, 0.0, -5.153]]}, "structure": {"method": "r²SCAN in VASP 6.6.1 (our patched build), on a k-mesh of 4×4×4, shifted off Γ, with our own optimiser. PBEsol first relaxed 12 starts with no symmetry in a cell of 64 atoms: the dopant on each of the 2 distinct sites, and on the best one or two, with its neighbours moved out or in, with a bond broken in either of two ways, and shaken. r²SCAN then relaxed the lowest few there, each with the symmetry that it nearly had, and the best once more with no symmetry and a bond stretched. The lowest, and up to three others that might be lower at this concentration, were then relaxed in this cell. A form with less symmetry is taken only if it's lower by about 0.03 eV. In r²SCAN, a dopant whose valence differs from the replaced atom's began with a moment, and unless one is given lost it, or was lower without it. A hybrid's own relaxation, which wasn't run, might trap a carrier that this leaves free.", "site": "O 2a, beside 2 Mg and 2 Zn", "point_group": "m", "keeps_the_site's_symmetry": true, "dopant's_move_ang": 0.14, "bonds_ang": ["Zn 1.923", "Zn 1.923", "Mg 2.190", "Mg 2.236"], "the_replaced_atom's_bonds_ang": ["Mg 1.967", "Mg 1.973", "Zn 1.983", "Zn 1.983"], "atoms_near_the_dopant_ang": ["H 0.000 0.000 0.000", "Zn 1.648 0.823 -0.551", "Zn -1.648 0.823 -0.551", "Mg 0.000 -2.109 -0.589", "Mg 0.000 -0.062 2.235", "O 1.610 0.802 -2.520", "O -1.610 0.802 -2.520", "O 1.617 2.684 0.033", "O -1.617 2.684 0.033", "O 0.000 -1.933 -2.519", "Mg 0.000 -0.087 -3.184", "O 1.650 0.840 2.612", "O -1.650 0.840 2.612", "O -3.235 -0.140 0.073", "O 3.235 -0.140 0.073", "O 0.000 -1.953 2.605", "O 1.638 -2.894 0.048", "O -1.638 -2.894 0.048", "Mg 0.000 3.596 -0.565", "Zn 1.645 2.728 2.027", "Zn -1.645 2.728 2.027"], "other_forms": [{"energy_over_it_eV": 0.07, "site": "O 2b, beside 2 Mg and 2 Zn", "point_group": "m", "keeps_the_site's_symmetry": true, "dopant's_move_ang": 0.14, "bonds_ang": ["Zn 1.887", "Zn 2.036", "Mg 2.128", "Mg 2.128"]}], "notes": ["Another site or form lies close, and the other methods might prefer it."]}, "lattice_strain": {"method": "r²SCAN in VASP 6.6.1 (our patched build): the doped cell's stress, less the undoped cell's and corrected for the plane waves' cutoff and the forces left on its atoms, over the host's stiffness. This is the strain that would free the cell, to first order, averaged over the dopant's orientations. It includes the free carriers' own effect. The bands below are at the undoped lattice, and the gap's further change is the undoped host's under this strain, in r²SCAN.", "known_error": "Against measured lattices, for 17 dopants in Si, Ge, diamond, GaAs, GaSb and two oxides, the median error in the strain over the dopants' density was 0.25 Å³, or 9%, with every sign right, which passed our check. In those oxides, Nb's in SrTiO₃ was 1% too large, and Sn's in In₂O₃ 37% too small. It has no layered host.", "mean_linear_strain_percent": 0.406, "by_axis_percent": {"along a": 0.417, "along b": 0.394, "along c": 0.407}, "linear_strain_over_the_dopants'_density_ang3": 1.53, "gap's_further_change_eV": -0.038}, "bands": {"method": "Each method is a self-consistent run in VASP 6.6.1 (our patched build) on the structure above, with a Gaussian smearing of 0.08 eV and no spin–orbit coupling. Our own script unfolds its orbitals by projecting them on the host's Bloch states. A doped cell's band edge is where most of the weight of the host's edge state has gone, so the dopant's own states may lie in the gap beyond it. Where the dopant splits degenerate states, an edge or valley is the mean of those that fold onto one k-point of the cell. Changes are from the same cell with no dopant, and an edge's own shift is against the mean potential at the cores of the host's atoms beyond the dopant's neighbours. A share on an atom is that of the weight within all the atoms' spheres. Carriers count as free where over half of their orbital (or 35%, if that gives a whole number of them) lies on the host's few states nearest the edge, or nearly all on its nearest dozen, and the edge itself holds some. Two filled orbitals that share one such state evenly count as one. The plane waves reach 430 eV, with the PAW files H_GW, Mg_GW, O_GW and Zn_GW. The undoped host's Fermi surface for that many carriers comes from fine k-meshes of its primitive cell, in the same method, at 0 K, and gives the rigid bands' values. The unfolded band's shift and slope at one pair of k-points then give the values with the dopant, and those with the same carriers in a uniform background in its place. Those points lie away from the array's Bragg planes, on HSE06's surface for the nearest of 0.5, 1, 2 or 3 carriers in the cell. An ordered array also slows an orbital just by mixing in the host's states that it folds nearby, as a random alloy wouldn't. So the slope is divided by that which the same mixture of up to 14 of the nearest would have in the rigid bands. The Fermi level and the edges keep the array's repulsion between those states, except among nearly level ones, whose mean is taken. The optical mass is ne²/ε₀ωp², with ωp unscreened, so a measured plasma edge lies lower by about √ε∞. It has no enhancement by phonons. None of these functionals has the carriers' dynamical screening, which narrows a real doped crystal's gap, and only the hybrid has part of their exchange. The absorption edge is the lowest vertical transition that the carriers don't block, whether or not it's allowed, with no excitons or band tails. The band that holds no carriers is taken to shift as its edge does.", "known_error": "The masses missed our check against measured plasma energies: for 10 pairs of host and dopant, HSE06's median error was 32%, and the meta-GGAs' 19 to 34%. In HSE06, Mo in In₂O₃ got no mass, and counts as a miss. P in Ge was within 1%, Sn in In₂O₃ about 10% too light, C in GaAs 45% too heavy, and Nb in SrTiO₃ 65% too light. Two labs' masses for Al in ZnO themselves differ by a factor of 1.8. The rise of the absorption edge, or of the Fermi level over the valence edge, missed our check: for 10 donors in oxides and GaN, HSE06's was always above the measured one, by a median of 0.24 eV, or 82%, and the meta-GGAs' by 0.23 to 0.29 eV. It had the right order in 39 of the 41 pairs of one lab's samples that differ by over 0.05 eV. The gap's narrowing by carriers missed our check: for Si in β-Ga₂O₃ and Zn in GaAs, HSE06 gave only about 12% of that inferred from measurements, and the meta-GGAs about 5%. In our tests on F in ZnO and Al in Si, a cutoff of 620 eV with finer grids moved the meta-GGAs' change of gap, Fermi level and mass by at most 1%. For Al in 54 atoms of Si, a finer k-mesh moved HSE06's by 3%, 1% and under 1%. The array's shape matters. For 147 dopants in two shapes of cell, scaled to one concentration, r²SCAN's change of gap differed by a median of 0.012 eV (28% of it), and for one in ten by over 0.04 eV, or more than its own size. Between two shapes of cell, for 120 donors and acceptors in r²SCAN, the dopant's effect on the Fermi level differed by a median of 0.006 eV (2% of its depth), and for one in ten by over 0.04 eV (9%). Its effect on the mass differed by under 4% of the mass for nine in ten.", "HSE06, a screened hybrid": {"k_mesh": "3×3×3, through Γ", "spin": "It was run without spin.", "outcome": "Each dopant gives 1 free electron to the host's conduction band, or 2.6×10²¹ cm⁻³.", "undoped_gap_eV": 3.845, "gap_change_eV": 0.312, "conduction_edge": {"shift_eV": 0.163, "weight_kept_percent": 91, "on_the_dopant_percent": 5.7}, "valence_edge": {"shift_eV": -0.149, "weight_kept_percent": 80, "on_the_dopant_percent": 0.0, "split_between": [{"shift_eV": -0.539, "weight_percent": 9}, {"shift_eV": -0.097, "weight_percent": 70}]}, "free_electrons": {"with_the_dopant": {"optical_mass_in_electron_masses": 0.666, "unscreened_plasma_energy_eV": 2.34}, "undoped_in_a_uniform_background": {"gap_change_eV": -0.304, "fermi_level_above_the_conduction_edge_eV": 1.692, "absorption_edge's_rise_eV": 1.409, "optical_mass_in_electron_masses": 0.547, "unscreened_plasma_energy_eV": 2.58}, "undoped_with_rigid_bands": {"fermi_level_above_the_conduction_edge_eV": 1.589, "absorption_edge's_rise_eV": 1.609, "optical_mass_in_electron_masses": 0.575, "optical_mass_by_axis": {"along a": 0.566, "along b": 0.584, "along c": 0.574}, "unscreened_plasma_energy_eV": 2.52, "states_at_the_fermi_level_per_eV_cm3": 3.3e+21}}, "band_at_the_fermi_surface": {"slope_over_the_undoped_band's": 0.86, "with_only_the_seven_nearest_put_down_to_the_array": 0.85, "with_the_array's_own_slowing": 0.75, "weight_kept_percent": 77, "on_the_dopant_percent": 1.4, "mostly_in_its_shell": "s", "on_the_replaced_atom_when_undoped_percent": 3.6}, "notes": ["It's given no Fermi level with the dopant, for the reason in another method's note."]}, "r²SCAN, a meta-GGA": {"k_mesh": "6×6×6, shifted off Γ", "spin": "It was run without spin.", "outcome": "Each dopant gives 1 free electron to the host's conduction band, or 2.6×10²¹ cm⁻³.", "undoped_gap_eV": 2.657, "gap_change_eV": 0.523, "conduction_edge": {"shift_eV": 0.379, "weight_kept_percent": 90, "on_the_dopant_percent": 5.8}, "valence_edge": {"shift_eV": -0.144, "weight_kept_percent": 80, "on_the_dopant_percent": 0.0, "split_between": [{"shift_eV": -0.532, "weight_percent": 9}, {"shift_eV": -0.097, "weight_percent": 71}, {"shift_eV": 4.878, "weight_percent": 7}]}, "free_electrons": {"with_the_dopant": {"optical_mass_in_electron_masses": 0.717, "unscreened_plasma_energy_eV": 2.26}, "undoped_in_a_uniform_background": {"gap_change_eV": -0.062, "fermi_level_above_the_conduction_edge_eV": 1.576, "absorption_edge's_rise_eV": 1.53, "optical_mass_in_electron_masses": 0.599, "unscreened_plasma_energy_eV": 2.47}, "undoped_with_rigid_bands": {"fermi_level_above_the_conduction_edge_eV": 1.563, "absorption_edge's_rise_eV": 1.579, "optical_mass_in_electron_masses": 0.601, "optical_mass_by_axis": {"along a": 0.591, "along b": 0.612, "along c": 0.599}, "unscreened_plasma_energy_eV": 2.47, "states_at_the_fermi_level_per_eV_cm3": 3.4e+21}, "rigid_bands'_change_with_spin_orbit_coupling": {"fermi_level's_depth_eV": -0.001, "optical_mass_percent": 0}}, "band_at_the_fermi_surface": {"slope_over_the_undoped_band's": 0.84, "with_only_the_seven_nearest_put_down_to_the_array": 0.83, "with_the_array's_own_slowing": 0.73, "weight_kept_percent": 78, "on_the_dopant_percent": 1.4, "mostly_in_its_shell": "s", "on_the_replaced_atom_when_undoped_percent": 3.6}, "notes": ["It's given no Fermi level with the dopant, since the sampled k-points put it 1.05 eV into the band, but the cell's own k-mesh 0.81 eV."]}, "TASK, a meta-GGA made for band gaps": {"k_mesh": "6×6×6, shifted off Γ", "spin": "It was run without spin.", "outcome": "Each dopant gives 1 free electron to the host's conduction band, or 2.6×10²¹ cm⁻³.", "undoped_gap_eV": 3.776, "gap_change_eV": 0.382, "conduction_edge": {"shift_eV": 0.237, "weight_kept_percent": 92, "on_the_dopant_percent": 5.0}, "valence_edge": {"shift_eV": -0.145, "weight_kept_percent": 80, "on_the_dopant_percent": 0.0, "split_between": [{"shift_eV": -0.529, "weight_percent": 8}, {"shift_eV": -0.105, "weight_percent": 72}, {"shift_eV": 5.54, "weight_percent": 7}]}, "free_electrons": {"with_the_dopant": {"optical_mass_in_electron_masses": 0.707, "unscreened_plasma_energy_eV": 2.27}, "undoped_in_a_uniform_background": {"gap_change_eV": -0.184, "fermi_level_above_the_conduction_edge_eV": 1.511, "absorption_edge's_rise_eV": 1.34, "optical_mass_in_electron_masses": 0.593, "unscreened_plasma_energy_eV": 2.48}, "undoped_with_rigid_bands": {"fermi_level_above_the_conduction_edge_eV": 1.484, "absorption_edge's_rise_eV": 1.498, "optical_mass_in_electron_masses": 0.599, "optical_mass_by_axis": {"along a": 0.585, "along b": 0.621, "along c": 0.593}, "unscreened_plasma_energy_eV": 2.47, "states_at_the_fermi_level_per_eV_cm3": 3.4e+21}}, "band_at_the_fermi_surface": {"slope_over_the_undoped_band's": 0.85, "with_only_the_seven_nearest_put_down_to_the_array": 0.84, "with_the_array's_own_slowing": 0.74, "weight_kept_percent": 79, "on_the_dopant_percent": 1.4, "mostly_in_its_shell": "s", "on_the_replaced_atom_when_undoped_percent": 3.5}, "notes": ["It's given no Fermi level with the dopant, since the sampled k-points put it 1.04 eV into the band, but the cell's own k-mesh 0.70 eV."]}, "LAK, a meta-GGA made for gaps and bonding": {"k_mesh": "6×6×6, shifted off Γ", "spin": "It was run without spin.", "outcome": "Each dopant gives 1 free electron to the host's conduction band, or 2.6×10²¹ cm⁻³.", "undoped_gap_eV": 2.852, "gap_change_eV": 0.525, "conduction_edge": {"shift_eV": 0.381, "weight_kept_percent": 91, "on_the_dopant_percent": 5.5}, "valence_edge": {"shift_eV": -0.144, "weight_kept_percent": 80, "on_the_dopant_percent": 0.0, "split_between": [{"shift_eV": -0.52, "weight_percent": 9}, {"shift_eV": -0.094, "weight_percent": 71}, {"shift_eV": 5.081, "weight_percent": 7}]}, "free_electrons": {"with_the_dopant": {"fermi_level_above_the_conduction_edge_eV": 1.05, "fermi_level_above_the_valence_edge_eV": 4.428, "optical_mass_in_electron_masses": 0.718, "unscreened_plasma_energy_eV": 2.25}, "undoped_in_a_uniform_background": {"gap_change_eV": -0.029, "fermi_level_above_the_conduction_edge_eV": 1.561, "absorption_edge's_rise_eV": 1.545, "optical_mass_in_electron_masses": 0.595, "unscreened_plasma_energy_eV": 2.48}, "undoped_with_rigid_bands": {"fermi_level_above_the_conduction_edge_eV": 1.553, "absorption_edge's_rise_eV": 1.566, "optical_mass_in_electron_masses": 0.596, "optical_mass_by_axis": {"along a": 0.587, "along b": 0.606, "along c": 0.595}, "unscreened_plasma_energy_eV": 2.47, "states_at_the_fermi_level_per_eV_cm3": 3.4e+21}}, "band_at_the_fermi_surface": {"slope_over_the_undoped_band's": 0.83, "with_only_the_seven_nearest_put_down_to_the_array": 0.82, "with_the_array's_own_slowing": 0.72, "weight_kept_percent": 78, "on_the_dopant_percent": 1.4, "mostly_in_its_shell": "s", "on_the_replaced_atom_when_undoped_percent": 3.5}, "notes": ["The dopant's effect on the Fermi level's depth is uncertain. Against the uniform background it's -0.51 eV by the sampled k-points, but -0.71 eV by the two cells' own k-meshes, of a depth of 1.05 eV."]}}, "run_times": ["PBEsol relaxation of a doped cell in VASP, 12 runs (64 atoms): 429 to 971 s each on 8 vCPUs (AMD EPYC, Intel Xeon).", "r²SCAN relaxation of a doped cell in VASP, 3 runs (64 atoms): 1,579 to 2,962 s each on 32 vCPUs (AMD EPYC, Intel Xeon).", "r²SCAN relaxation of a doped cell in VASP, 2 runs (32 atoms): 622 to 779 s each on 16 vCPUs (AMD EPYC).", "r²SCAN bands of the doped cell in VASP (32 atoms): 526 s on 32 vCPUs (Intel Xeon).", "r²SCAN stress of the doped cell in VASP (32 atoms): 544 s on 32 vCPUs (Intel Xeon).", "r²SCAN stress of the undoped cell in VASP (32 atoms): 444 s on 32 vCPUs (AMD EPYC).", "r²SCAN bands of the undoped cell in VASP (32 atoms): 404 s on 32 vCPUs (AMD EPYC).", "r²SCAN bands of the undoped cell with carriers in a uniform background in VASP (32 atoms): 374 s on 32 vCPUs (Intel Xeon).", "TASK bands of the doped cell in VASP (32 atoms): 578 s on 32 vCPUs (AMD EPYC).", "TASK bands of the undoped cell in VASP (32 atoms): 360 s on 32 vCPUs (AMD EPYC).", "TASK bands of the undoped cell with carriers in a uniform background in VASP (32 atoms): 343 s on 32 vCPUs (AMD EPYC).", "LAK bands of the doped cell in VASP (32 atoms): 891 s on 32 vCPUs (AMD EPYC).", "LAK bands of the undoped cell in VASP (32 atoms): 574 s on 32 vCPUs (Intel Xeon).", "LAK bands of the undoped cell with carriers in a uniform background in VASP (32 atoms): 384 s on 32 vCPUs (AMD EPYC).", "HSE06 bands of the doped cell in VASP (32 atoms): 2,665 s on 32 vCPUs (AMD EPYC).", "HSE06 bands of the undoped cell in VASP (32 atoms): 1,768 s on 32 vCPUs (Intel Xeon).", "HSE06 bands of the undoped cell with carriers in a uniform background in VASP (32 atoms): 2,366 s on 32 vCPUs (AMD EPYC)."]}